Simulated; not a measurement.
{"material": "amorphous In₄₅Sn₃₇Ga₁₈ oxide", "family": "amorphous oxide semiconductors", "design": {"base": "In", "second": "Sn", "second_percent": 37, "third": "Ga", "third_percent": 18, "fourth": null, "fourth_percent": 0}, "nominal_atomic_percent": {"Ga": 6.7, "In": 16.76, "O": 62.76, "Sn": 13.78}, "method": "The learned potential PET-MAD-S 1.6 cooled 6 melts of about 102 atoms (starting temperature 3500 to 3900 K) at 77 to 260 K/ps, with its pressure corrected to DFT's, to 45% of their starting temperature, and then to 300 K in a few ps. r²SCAN+rVV10 then relaxed each glass's atoms and volume at 0 K. Springs kept the hot anions from pairing. So fast a quench leaves more disorder than a real glass has, and the composition may really crystallise or unmix. VASP then calculated the cells in r²SCAN+rVV10 at one k-point, without spin. A cell counts as relaxed if no force is over 0.15 eV/Å. A learned potential proposes how the ions follow a strain or a field, and directions in which it slides are pinned. That can leave one cell's modulus a fifth too high. The moduli are Voigt's averages, an upper bound. Neighbours are counted within 1.32 times the cation's usual distance to its three nearest anions, and their means are over the cations. The mean bond length averages each kind of bond's median. The formation energy is from the elements' crystals and molecules, whose runs had their own cutoff and k-meshes, with no correction. The electrons' responses are plain r²SCAN's. ε∞ is from our DFT code, by perturbation theory on a 3×3×3 mesh, with the cells as VASP had relaxed them. The ions' part of κ is VASP's, with Born charges from a finite field at one k-point. The spectrum is VASP's, of independent electrons on a 3×3×3 mesh, with the empty bands raised by HSE06's shift. Tauc's line is fitted where α is 30,000 to 200,000 per cm, and no gap is given where it ends well below the cells' lowest transitions. The index is at 633 nm, from our DFT code's ε∞, with that spectrum's dispersion.", "check_against_measurements": {"summary": "Against measurements on dense films and bulk glasses of oxides and oxynitrides, this method's mean error, and its root-mean-square error in a change, were: density 1% low and 5% (45 cases); Young's modulus 18% low and 21% (29 cases); index 1% high and 3% (34 cases); dielectric constant κ 3% low and 37% (76 cases); Tauc gap 13% low and 23% (31 cases, and 1 with no value). Over amorphous materials of all sorts, they were 1% high and 2% for 50 bond lengths, and 1% high and 13% for 53 coordination numbers. No formation energy or thermal conductivity was compared. Those cases had ε∞ from VASP's finite field at one k-point, so the index and κ with our DFT code's ε∞ haven't been compared with measurements.", "properties": {"density": {"bar": "met", "least_change_taken_as_resolved": "12%"}, "Young's modulus": {"bar": "missed, with an error in a change of 21% (23% among films), against a bar of 11% and 64% for predicting no change", "least_change_taken_as_resolved": "26%"}, "refractive index": {"bar": "missed, with an error in a change of 4.1% among films, against a bar of 3.5% and 19% for predicting no change", "least_change_taken_as_resolved": "7%"}, "dielectric constant κ": {"bar": "missed, with an error in a change of 37% (45% among films), against a bar of 15% and 90% for predicting no change", "least_change_taken_as_resolved": "57%"}, "mean bond length": {"bar": "missed, with an error in a change of 2.7% among films, against a bar of 2% and 22% for predicting no change", "least_change_taken_as_resolved": "4%"}, "mean coordination number": {"bar": "missed, with an error in a change of 13% (15% among films), against a bar of 10% and 69% for predicting no change", "least_change_taken_as_resolved": "17%"}}}, "density_g_per_cm3": {"mean": 6.486, "standard_error": 0.031, "cells": 6}, "youngs_modulus_gpa": {"mean": 115.997, "standard_error": 3.601, "cells": 6}, "refractive_index": {"mean": 2.127, "standard_error": 0.008, "cells": 4}, "static_dielectric_constant": {"mean": 14.669, "standard_error": 0.353, "cells": 4}, "mean_coordination": {"mean": 5.518, "standard_error": 0.033, "cells": 6}, "mean_bond_length_angstrom": {"mean": 2.08, "standard_error": 0.003, "cells": 6}, "formation_energy_ev_per_atom": {"mean": -1.802, "standard_error": 0.004, "cells": 6}, "reuss_lower_bound_on_youngs_modulus_gpa": 104.483, "neighbours": {"Ga": {"O": {"number": 4.61, "median_distance_angstrom": 1.896}}, "In": {"O": {"number": 5.699, "median_distance_angstrom": 2.159}}, "O": {"Ga": {"number": 0.492, "median_distance_angstrom": 1.896}, "In": {"number": 1.529, "median_distance_angstrom": 2.159}, "Sn": {"number": 1.255, "median_distance_angstrom": 2.056}}, "Sn": {"O": {"number": 5.738, "median_distance_angstrom": 2.056}}}, "notes_on_the_results": {"remarks": ["2 of the 6 melts showed Bragg peaks at first, and ended amorphous only when cooled again, faster.", "HSE06's highest filled and lowest empty levels at Γ, which may be a defect's, lie 2.22, 2.19, 2.19, 2.33 eV apart in the cells. It puts the six levels on each side of the gap 1.11 eV further apart, on average, than r²SCAN does.", "No Tauc gap is given, since the fitted line ends below the cells' lowest transitions.", "The cells' own indices are 2.138, 2.142, 2.116, 2.112, and those cells' mean density is 6.484 g/cm³."]}, "run_times": ["r²SCAN response to a field in our DFT code, 4 runs (102 atoms): 28 to 31 s each on one H100."]}